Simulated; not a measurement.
{"formula": "GaP", "space_group": "P4_2/mnm", "property": "relaxed structure and formation energy", "method": {"name": "r²SCAN", "program": "dft", "known_error": "On compounds other than oxides and halides in our tests, it missed measured formation enthalpies by 0.06 eV per atom and volumes by 1.6% on average. Its competing phases and elements may have used any of our builds. Put on one zero, their energies agreed within 0.13 meV per atom in nine of ten, but about one magnetic run in fifty ended in another state."}, "notes": ["A learned potential took the relaxation's first steps, and DFT finished it. No distortion of lower symmetry was looked for, except any that an order of spins or orbitals brings, so the crystal may be unstable against one.", "The hull is built from a list of measured and predicted phases of these elements, in the same method. Most of those were relaxed by a learned potential and then loosely by DFT, which in a few left the potential's cell as it was.", "The gap in r²SCAN is typically 20 to 30% too narrow, by our tests."], "structure": {"cell": {"a": 6.655, "c": 3.859}, "sites": [["Ga", "4f", 0.1758, 0.1758, 0], ["P", "4g", 0.1832, 0.8168, 0]], "relaxed_in": "r²SCAN", "before_relaxation": {"source": "a calculated one from the Alexandria database", "space_group": "P4_2/mnm", "cell": {"a": 6.72, "c": 3.891}, "sites": [["Ga", "4f", 0.1762, 0.1762, 0], ["P", "4g", 0.1824, 0.8176, 0]]}}, "values": {"formation_energy_eV_per_atom": -0.435, "energy_above_hull_meV_per_atom": 91, "cohesive_energy_eV_per_atom": 3.55, "band_gap_eV": 1.43, "gap_is_direct": false, "least_direct_gap_eV": 1.64, "density_g_per_cm3": 3.91, "volume_Å3_per_atom": 21.36, "magnetic_order": "none", "dimensions_of_bonding": 3, "is_polar": false, "nearest_neighbours_Å": {"Ga–P": 2.34}, "neighbours": {"Ga": "4 P (2 at 2.34 and 2 at 2.39 Å) [GaP₄ tetrahedron, angles 92 to 113°]", "P": "4 Ga (2 at 2.34 and 2 at 2.39 Å)"}, "shortest_distances_of_other_pairs_Å": {"Ga–Ga": 3.31}, "lowest_mixture_of_other_formulas": [{"formula": "GaP3", "space_group": "R-3m", "share_of_atoms": 0.667, "formation_energy_eV_per_atom": -0.1, "structure_is_by_analogy": true}, {"formula": "Ga", "share_of_atoms": 0.333}], "energy_above_that_mixture_meV_per_atom": -368}, "measured": ["Measured on GaP (phase not stated): band gap 2.26 eV (indirect, approximate).", "Measured on GaP (F-43m): band gap 2.26 eV (approximate).", "Measured on GaP (cubic, F-43m): band gap 2.26 eV (300 K).", "Measured on GaP (sphalerite, F-43m): cohesive energy 3.677 eV per atom (atomization enthalpy at 298 K, emf).", "Measured on GaP (zincblende, F-43m): cohesive energy 3.51 eV per atom.", "Measured on GaP (zincblende, F-43m): density 4.13 g/cm³ (300 K).", "Measured on GaP (F-43m): density 4.13 g/cm³ (theoretical density).", "Measured on GaP (zincblende, F-43m): formation enthalpy -100.2 kJ/mol (298 K).", "Measured on GaP (cubic, F-43m): formation enthalpy -102.5 kJ/mol (298 K).", "Measured on GaP (cubic, F-43m): formation enthalpy -102 kJ/mol.", "Measured on GaP (zincblende, F-43m): smallest direct gap 2.78 eV (300 K, at zone centre).", "Measured on GaP (F-43m): smallest direct gap 2.89 eV.", "Measured on GaP (F-43m): smallest direct gap 2.78 eV (E0 end point of the alloy series).", "Measured on GaP (F-43m): volume 20.24 Å³/atom (diffraction)."], "notes_on_the_results": {"notes": ["Through its 4 P, Ga shares an edge with 1 Ga, and corners with 10 Ga (Ga–P–Ga 111 to 114°).", "The formation energy is relative to α-Ga and black P (measured enthalpies usually start from red P or else from white P, which lies higher).", "The crystal lies 91 meV per atom above another structure of this formula, a measured one (COD 9008846) in space group F-43m. That structure has a formation energy of −0.526 eV per atom and 20.3 Å³ per atom, and is listed with 2 atoms in its primitive cell. On its own mesh of k-points, that structure's gap is 1.9 eV in r²SCAN.", "No moments survive from a start with parallel spins.", "The band gap is indirect, from Γ to A. The least direct gap lies at Γ."]}, "run_times": {"relaxation_and_ground_state": ["The learned potential PET-MAD, first guess at the structure, which DFT may not use (8 atoms): 10 s on 4 vCPUs (AMD EPYC).", "r²SCAN single point, 2 runs (8 atoms): 6 s (48 k-points, spin-polarised) and 7 s (216 k-points) on 4 vCPUs (AMD EPYC).", "r²SCAN relaxation (8 atoms, 48 k-points, 4 steps): 6 s on 4 vCPUs (AMD EPYC).", "r²SCAN single point with band energies, 2 runs (8 atoms, 48 k-points): 5 s (bands at 12 k-points) and 9 s (bands at 60 k-points) on 4 vCPUs (AMD EPYC).", "Together these used 2.9 vCPU-minutes."]}}